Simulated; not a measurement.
{"formula": "AlN", "space_group": "P6_3mc", "property": "point defect", "of": {"defect": "interstitial H"}, "method": {"name": "r²SCAN supercell at one k-point, searched from several starting structures in PBEsol, corrected for its size, and set against HSE06's band edges", "program": "VASP 6.6.1, with our DFT code for the band edges and the permittivity, and pydefect 0.10.1 for the correction", "known_error": "Hydrogen's levels were 0.07 eV from measured ones on average in eight semiconductors, though in wide gaps it came out deep where a shallow state is also seen; formation energies were 0.5 eV off for Schottky and Frenkel pairs, nearly all in halides, and a like calculation of neutral oxygen vacancies was 0.8 eV off."}, "notes": ["Charges from +1 to −1 were calculated, in a supercell of 96 atoms whose images lie 10.0 Å apart. There, at one mean-value k-point, away from Γ, VASP relaxed 13 defect structures with PBEsol, and then, with r²SCAN, the best at each charge that the defect held. A relaxation stops, often at its first step in the second functional, once it is predicted to gain under 4 meV more in the first or 8 meV in the second, and that gain is counted. One that runs out of steps may have up to 50 meV left. The size correction (after Kumagai and Oba) uses a static permittivity of 7.9 to 8.5 by axis.", "Aligned by the mean electrostatic potential, HSE06's valence-band top lies 0.67 eV below r²SCAN's, and its conduction-band bottom 0.02 eV below r²SCAN's, whose gap is 4.66 eV with the supercell's settings. Unless it is said below, a deep level stays put while those edges move, so its depth changes by that edge's shift.", "Only its likeliest places were calculated, so a lower one may have been missed. Only the nearest neighbours are listed, so longer bonds may be left out. HSE06 often makes so wide a gap too narrow, by a few tenths of an eV or, in the widest, by over 2 eV, so levels may lie further from one edge or both than is given, and one just inside the true gap may be missed. The edges' error also passes into the formation energies of charged states, and of those with a shallow or localised carrier.", "The remaining notes are on the crystal's structure and ground state.", "A crystal with this formula and space group has been made, but this one began from another, predicted structure, and needn't have the same arrangement of atoms.", "The gap in r²SCAN is typically 20 to 30% too narrow, by our tests."], "values": {"host_band_gap_eV": 5.31, "stable_charges": [1, -1], "transition_levels": [{"charges": "+1/-1", "above_valence_band_eV": 3.07, "below_conduction_band_eV": 2.24}], "formation_energy_with_fermi_level_at_valence_band_top_eV": {"+1": -0.36, "0": 3.59, "-1": 5.79}, "formation_energy_with_fermi_level_in_mid_gap_eV": 2.29, "growth_for_these_energies": {"favours_the_defect": "most", "chemical_potentials_from_elements_at_0_K_eV": {"H": -0.71}, "in_equilibrium_with": ["H₂ gas at 1000 K and 1 bar"]}}, "structure": {"cell": {"a": 3.097, "c": 10.034}, "sites": [["Al", "2a", 0, 0, 0], ["Al", "2b", "1/3", "2/3", 0.2489], ["N", "2a", 0, 0, 0.3105], ["N", "2b", "1/3", "2/3", 0.0605]], "relaxed_in": "r²SCAN", "starting_structure": "a calculated one from the Open Quantum Materials Database"}, "ground_state": {"method": "r²SCAN", "program": "our DFT code", "energy_above_hull_meV_per_atom": 13, "magnetic_order": "none"}, "notes_on_the_results": {"notes": ["The level (+1/−1) takes more than one electron at once (negative U), and there the charge 0 lies 0.88 eV higher.", "At a charge of +1, it has 1 N at 1.05 Å. At a charge of −1, it has 4 Al at 1.77 to 1.80 Å.", "H₂ is taken as no richer than at 1000 K and 1 bar, and all else is at 0 K. With the Fermi level less than 0.36 eV above the valence-band top its energy is below zero, so it would form until it had pushed the Fermi level back.", "The remaining notes are on the crystal's structure and ground state.", "The crystal lies 13 meV per atom above another structure of this formula, a measured one (COD 9008860) in space group P6_3mc too but with its atoms arranged differently."]}, "run_times": {"this_property": ["Our DFT code, r²SCAN single point (8 atoms, 192 k-points): 7 s on 4 vCPUs (AMD EPYC).", "Our DFT code, HSE06 single point (8 atoms, 72 k-points): 8 s on 16 vCPUs (AMD EPYC).", "Our DFT code, r²SCAN single point with band energies (8 atoms, 300 k-points, bands at 4 k-points): 7 s on 4 vCPUs (AMD EPYC).", "Our DFT code, r²SCAN DFPT Γ-point phonons, permittivity and Born charges with their ground state (8 atoms, 192 k-points, further k-points of its own for the field's response): 11 s on 16 vCPUs (AMD EPYC).", "pydefect, finite-size charge corrections, 13 runs: 2 to 3 s each on 4 vCPUs (AMD EPYC), summing to 28 s.", "Its runs, timed or not, include those on the perfect crystal, and any on an element, but not those behind its hull of competing phases."]}}